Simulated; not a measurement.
{"formula": "Pr3CCl5", "space_group": "C2/c", "property": "electric field gradients and quadrupole couplings", "method": {"name": "r²SCAN+rVV10", "program": "our DFT code", "known_error": "In our tests on 74 crystals, 83 quadrupole couplings of various elements lay typically 10% from the measured ones, and within 25% four times in five, though small ones can be far off."}, "notes": ["The gradients are for atoms at rest. Vzz is the tensor's principal value of largest size. A coupling is the size of eQVzz/h, for the isotope's tabulated quadrupole moment Q (Stone, IAEA, INDC(NDS)-0833, 2021). A site's number counts its element's sites in the structure's order.", "Any hyperfine field from the 4f moments of Pr is left out.", "The remaining notes are on the crystal's structure and ground state.", "Pr is calculated as trivalent, with its 4f electrons held in the core, so their moment and levels are left out. Its PAW file is pslibrary's, regenerated with an added f projector that was set by agreement with VASP.", "The gap in r²SCAN+rVV10 is usually too narrow, but the 4f levels that are left out, above all Pr's and Tb's, can really lie inside a wide gap, and make the real one narrower still."], "caution": "Some of these results are doubtful; see the notes after them.", "values": {"sites": {"Pr1": {"Vzz_1e21_V_per_m2": null}, "Pr2": {"Vzz_1e21_V_per_m2": null}, "Pr3": {"Vzz_1e21_V_per_m2": null}, "C": {"Vzz_1e21_V_per_m2": 0.63, "asymmetry": 0.12}, "Cl1": {"Vzz_1e21_V_per_m2": -2.45, "asymmetry": 0.25, "Vzz_axis": "at 71° to its shortest bond (to Pr)", "isotope": "35Cl", "quadrupole_coupling_size_MHz": 4.84, "highest_NQR_line_MHz": 2.44}, "Cl2": {"Vzz_1e21_V_per_m2": 2.66, "asymmetry": 0.26, "Vzz_axis": "at 21° to its shortest bond (to Pr)", "isotope": "35Cl", "quadrupole_coupling_size_MHz": 5.26, "highest_NQR_line_MHz": 2.66}, "Cl3": {"Vzz_1e21_V_per_m2": -2.79, "asymmetry": 0.6, "Vzz_axis": "at 72° to its shortest bond (to Pr)", "isotope": "35Cl", "quadrupole_coupling_size_MHz": 5.51, "highest_NQR_line_MHz": 2.92}, "Cl4": {"Vzz_1e21_V_per_m2": -2.48, "asymmetry": 0.69, "Vzz_axis": "at 54° to its shortest bond (to Pr)", "isotope": "35Cl", "quadrupole_coupling_size_MHz": 4.89, "highest_NQR_line_MHz": 2.63}, "Cl5": {"Vzz_1e21_V_per_m2": -2.76, "asymmetry": 0.21, "Vzz_axis": "at 63° to its shortest bond (to Pr)", "isotope": "35Cl", "quadrupole_coupling_size_MHz": 5.45, "highest_NQR_line_MHz": 2.75}}}, "structure": {"cell": {"a": 13.902, "b": 8.658, "c": 15.754, "beta": 97.13}, "sites": [["Pr", "8f", 0.1266, 0.0896, 0.4365], ["Pr", "8f", 0.1412, 0.3553, 0.9531], ["Pr", "8f", 0.2149, 0.3748, 0.2045], ["C", "8f", 0.2302, 0.1181, 0.9291], ["Cl", "8f", 0.0197, 0.1363, 0.5821], ["Cl", "8f", 0.0225, 0.3786, 0.0999], ["Cl", "8f", 0.1257, 0.0904, 0.2539], ["Cl", "8f", 0.1312, 0.3488, 0.7625], ["Cl", "8f", 0.2397, 0.3604, 0.4044]], "relaxed_in": "r²SCAN+rVV10", "starting_structure": "a calculated one from the Materials Project"}, "ground_state": {"method": "r²SCAN+rVV10", "program": "our DFT code", "energy_above_hull_meV_per_atom": 15, "magnetic_order_without_4f_moments": "none"}, "notes_on_the_results": {"notes": ["In 10²¹ V/m², Vzz comes out as −10.2 (asymmetry 0.72) at Pr1, +10.5 (asymmetry 0.81) at Pr2 and −10.1 (asymmetry 0.58) at Pr3. That isn't given as a value, since the 4f electrons are frozen as a round shell, which leaves out their own gradient.", "By Löwdin's projections, Cl2's p orbital along the axis of Vzz holds 1.80 electrons, and the two across it 1.86 each on average; Cl3's p orbital along the axis of Vzz holds 1.85 electrons, and the two across it 1.80 each on average; Cl5's p orbital along the axis of Vzz holds 1.85 electrons, and the two across it 1.81 each on average. These counts move charge from anions to cations, so they compare only between sites with like neighbours, and to about 0.03 electron. In our tests an imbalance of under 0.2 electron followed the gradient poorly.", "Where the asymmetry is near 1, Vzz's sign and axis say little.", "The remaining notes are on the crystal's structure and ground state.", "Learned potentials relaxed some other structures of this formula and put them higher, and DFT didn't calculate them, so one may still be lower."]}, "run_times": {"this_property": ["Our DFT code, r²SCAN+rVV10 single point with electric field gradients (36 atoms, 50 k-points): 33 s on 16 vCPUs (AMD EPYC).", "Our DFT code, r²SCAN+rVV10 single point (36 atoms, 50 k-points): 49 s on 16 vCPUs (AMD EPYC).", "Together these used 22 vCPU-minutes."]}}